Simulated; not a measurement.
{"formula": "Ca3Si8P14", "space_group": "P2_1/c", "property": "point defect", "of": {"defect": "interstitial H"}, "method": {"name": "DD-RSH-CAM supercell at one k-point, with the atoms held where r²SCAN left them after a search in PBEsol, and corrected for its size", "program": "VASP 6.6.1, with our DFT code for the band gap and the permittivities, and pydefect 0.10.1 for the correction", "known_error": "Hydrogen's levels were 0.13 eV from measured ones on average in eight semiconductors."}, "notes": ["Charges from +1 to −1 were calculated, in a supercell of 100 atoms whose images lie 12.5 Å apart. There, at one mean-value k-point, away from Γ, VASP relaxed 13 defect structures with PBEsol, and then, with r²SCAN, the best at each charge that the defect held. A relaxation stops, often at its first step in the second functional, once it is predicted to gain under 4 meV more in the first or 8 meV in the second, and that gain is counted. One that runs out of steps may have up to 50 meV left. The size correction (after Kumagai and Oba) uses a static permittivity of 13.0 to 14.6 by axis.", "Only its likeliest places were calculated, so a lower one may have been missed. Only the nearest neighbours are listed, so longer bonds may be left out.", "The remaining notes are on the crystal's structure and ground state.", "The gap in r²SCAN is typically 20 to 30% too narrow, by our tests."], "structure": {"cell": {"a": 12.176, "b": 13.566, "c": 6.248, "beta": 90.85}, "sites": [["Ca", "2a", 0, 0, 0], ["Ca", "4e", 0.3322, 0.1542, 0.8254], ["Si", "4e", 0.0834, 0.1872, 0.4632], ["Si", "4e", 0.111, 0.6859, 0.0417], ["Si", "4e", 0.3476, 0.5467, 0.8833], ["Si", "4e", 0.3499, 0.6879, 0.3829], ["P", "4e", 0.141, 0.0537, 0.6422], ["P", "4e", 0.1458, 0.1786, 0.129], ["P", "4e", 0.1628, 0.5471, 0.8732], ["P", "4e", 0.167, 0.6736, 0.3871], ["P", "4e", 0.4088, 0.1031, 0.2876], ["P", "4e", 0.4174, 0.5535, 0.2241], ["P", "4e", 0.4244, 0.6795, 0.7165]], "relaxed_in": "r²SCAN", "starting_structure": "a calculated one from the Materials Project"}, "values": {"host_band_gap_eV": 1.56, "stable_charges": [1, -1], "transition_levels": [{"charges": "+1/-1", "above_valence_band_eV": 1.12, "below_conduction_band_eV": 0.43}]}, "ground_state": {"method": "r²SCAN", "program": "our DFT code", "energy_above_hull_meV_per_atom": 0, "magnetic_order": "none"}, "notes_on_the_results": {"notes": ["VASP then ran DD-RSH-CAM on three of the defect's structures and on the perfect cell, with the atoms held. Those are the states that were stable in r²SCAN or might become so, and the hybrid hasn't tested any other charge. The valence-band top is the perfect cell's highest level, moved by r²SCAN's step from its k-point to the true top, and the gap of 1.6 eV is DD-RSH-CAM's by our DFT code. DD-RSH-CAM's share of exact exchange falls from 100% at short range to 10% at long range, which is the inverse of the crystal's electronic permittivity, and is half way between at 0.4 Å.", "As the Fermi level rises through the gap, the defect's charge goes from +1 to −1. (+1/−1) lies 1.12 eV above the valence-band top and 0.43 eV below the conduction-band bottom. It takes more than one electron at once (negative U), and there the charge 0 lies 0.36 eV higher by a hydrogen-like estimate.", "Counting from the valence-band top, the study from r²SCAN's energies, in HSE06's gap of 1.5 eV, has (+1/−1) at 1.04 eV. That puts (+1/−1) 0.48 eV below HSE06's conduction-band bottom.", "At a charge of +1, it has 1 P at 1.44 Å. At a charge of −1, it has 1 Si at 1.55 Å."]}, "run_times": {"this_property": ["Our DFT code, r²SCAN DFPT permittivity and Born charges with their ground state (50 atoms, 20 k-points, further k-points of its own for the field's response): 2.7 min on 16 vCPUs (AMD EPYC).", "Our DFT code, RPA@r²SCAN dielectric matrix at one q-point with its ground state (50 atoms, 2 k-points, 4,305 empty bands, 100 eV screening cutoff): 12 min on 16 vCPUs (AMD EPYC).", "Our DFT code, DD-RSH-CAM single point (50 atoms, 6 k-points): 3.0 min on 32 vCPUs (AMD EPYC).", "Our DFT code, DD-RSH-CAM's screened stand-in single point with band energies (50 atoms, 6 k-points, bands at 4 k-points): 9.6 min on 32 vCPUs (AMD EPYC).", "Our DFT code, r²SCAN single point (50 atoms, 12 k-points): 9 s on 16 vCPUs (AMD EPYC).", "Our DFT code, HSE06 single point with band energies (50 atoms, 6 k-points, bands at 4 k-points): 3.7 min on 32 vCPUs (AMD EPYC).", "Our DFT code, r²SCAN single point with band energies (50 atoms, 45 k-points, bands at 4 k-points): 20 s on 16 vCPUs (AMD EPYC).", "Our DFT code, r²SCAN DFPT Γ-point phonons, permittivity and Born charges with their ground state (50 atoms, 20 k-points, further k-points of its own for the field's response): 7.1 min on 16 vCPUs (AMD EPYC).", "pydefect, finite-size charge corrections, 15 runs: 2 to 3 s each on 4 vCPUs, summing to 35 s.", "Its runs, timed or not, include those on the perfect crystal, and the semilocal search for the defect's structures."]}}